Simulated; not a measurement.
{"material": "3 layers of WSi₂N₄, stacked as AbBcBbA BcCaCcB CaAbAaC", "series": ["3 layers of WSi₂N₄: the stacking changes", "WSi₂N₄ in rhombohedral (ABC) stacking: the number of layers changes"], "method": "Plane-wave PAW DFT in VASP, with static nuclei and a dipole correction, for a free-standing stack. It's relaxed in r²SCAN+rVV10 at 550 eV and 15×15 k-points, and again in each of rev-vdW-DF2, optB86b-vdW and LDA, on that method's own lattice. The lattice is the lone layer's. HSE06-D3(BJ) gives single points on the r²SCAN+rVV10 structures, at 450 eV and 6×6 k-points. Levels are generalised Kohn–Sham ones, on the mesh and the lines of symmetry, or for HSE06 on its mesh and at the main method's edges and valleys. Spin–orbit coupling is left out unless it's named, and starts with spin were tried in r²SCAN+rVV10. Each layer's type of structure is assumed, and it may never have been made in that form. The stacking is chosen, and keeps its threefold symmetry. It needn't be the lowest. The FFT grids are set by hand, so that compared runs share them, and VASP warns wherever one is under its accurate size.", "definitions": "A stacking's letters are its planes' sites from the bottom, with capitals for the anions and a space between layers. Two layers are parallel if the sites run the same way from the first plane of each to its second. The binding energy is against the layers alone on the same lattice, per area of one interface, and a spacing is between the facing planes of atoms. The potential's step is the electrostatic potential in the vacuum above less that below, and so is positive where the dipole points up. An electron's vacuum level is that much higher below than above. The polarisation is the dipole per area, which is ε₀ times the step. The moved electrons are those that cross the middle of a gap as the layers are put together.", "known_errors": ["Against measurements, r²SCAN+rVV10's mean absolute error, as a share of their mean, is 16% for the steps of BN's and four dichalcogenides' parallel stacks of 2 to 6 layers (chiefly Wang et al., arXiv:2108.07659, and Cao et al., arXiv:2407.20303; 14 values, mostly too low; 18% in changes between like cases, with 13 of 16 the right way; mark met); 0.3% for hexagonal layers' lattice constants, against their bulk crystals' (11 values, mostly too high; 2.2% in changes between like cases, with 53 of 53 the right way; mark met); 1.6% for the distances between layers' middles, against their bulk crystals' (13 values, mostly too high; 3.4% in changes between like cases, with 67 of 67 the right way; mark met). The marks are our own, and were set beforehand.", "r²SCAN+rVV10's steps are 10% off measured ones in bilayers and 20% in thicker stacks, for BN and dichalcogenides. It puts MoS₂'s above those of WS₂, MoSe₂ and WSe₂, where the one study of all four puts it lowest.", "The LDA has no long-range dispersion. Its binding energies in an early sample of bilayers differ from r²SCAN+rVV10's by 34% (144 cases, mostly below, and 50% at worst).", "Band edges and gaps weren't checked against measurements. These methods' gaps, HSE06's included, are usually under a free layer's quasiparticle gap."], "layers": [{"layer": "WSi₂N₄", "structure": "of MoSi₂N₄'s type", "r²SCAN+rVV10": {"own_lattice_constant_A": 2.895, "strain_percent": 0.0, "size_of_its_own_step_V": 0.0}}], "each_layer_against_the_one_below": ["parallel", "parallel"], "lattice_constant_A": {"r²SCAN+rVV10": 2.895, "rev-vdW-DF2": 2.909, "optB86b-vdW": 2.908, "LDA": 2.885}, "binding_energy_meV_per_A2": {"r²SCAN+rVV10": 27.52, "LDA": 9.75}, "spacings_from_the_bottom_A": {"r²SCAN+rVV10": [2.993, 2.993], "rev-vdW-DF2": [2.997, 2.997], "optB86b-vdW": [2.989, 2.989], "LDA": [3.0, 3.0]}, "potential's_step_mV": {"r²SCAN+rVV10": 267.8, "rev-vdW-DF2": 279.6, "optB86b-vdW": 282.7, "LDA": 280.1, "HSE06-D3(BJ)": 259.0}, "methods_agree_on_its_sign": "yes", "polarisation_pC_per_m": {"r²SCAN+rVV10": 2.371, "rev-vdW-DF2": 2.476, "optB86b-vdW": 2.503, "LDA": 2.48, "HSE06-D3(BJ)": 2.293}, "rise_of_the_mean_potential_at_the_atoms_from_each_layer_to_the_next_mV": {"r²SCAN+rVV10": [135.6, 128.9], "rev-vdW-DF2": [140.5, 135.6], "rev-vdW-DF2 with spin–orbit coupling": [140.5, 135.6], "optB86b-vdW": [141.8, 137.3], "LDA": [140.6, 135.7], "HSE06": [131.6, 124.3]}, "electrons_moved_up_across_each_gap_1e12_per_cm2": {"r²SCAN+rVV10": [-2.7, -2.7]}, "gap_eV": {"r²SCAN+rVV10": 1.98, "rev-vdW-DF2": 1.79, "rev-vdW-DF2 with spin–orbit coupling": 1.762, "optB86b-vdW": 1.79, "LDA": 1.775, "HSE06": 2.466}, "valence_and_conduction_edges_against_the_vacuum_above_eV": {"r²SCAN+rVV10": [-4.94, -2.96], "rev-vdW-DF2": [-5.065, -3.276], "rev-vdW-DF2 with spin–orbit coupling": [-5.08, -3.319], "optB86b-vdW": [-5.023, -3.233], "LDA": [-5.053, -3.278], "HSE06": [-5.291, -2.825]}, "their_places": {"r²SCAN+rVV10": ["Γ, with 90%, 10% and 0% on the layers from the bottom", "K, with 0%, 0% and 100% on the layers from the bottom"], "rev-vdW-DF2 with spin–orbit coupling": ["Γ, with 90%, 10% and 0% on the layers from the bottom", "K, with 0%, 0% and 100% on the layers from the bottom"], "HSE06": ["Γ, with 90%, 9% and 0% on the layers from the bottom", "K, with 0%, 0% and 100% on the layers from the bottom"]}, "r²SCAN+rVV10_structure": {"cell_A": [[2.5073, -1.4476, 0.0], [2.5073, 1.4476, 0.0], [0.0, 0.0, 42.0]], "fractional_positions": {"N": "0.0000 0.0000 0.1802; 0.3333 0.3333 0.2332; 0.3333 0.3333 0.2930; 0.0000 0.0000 0.3459; 0.3333 0.3333 0.4172; 0.6667 0.6667 0.4701; 0.6667 0.6667 0.5299; 0.3333 0.3333 0.5828; 0.6667 0.6667 0.6541; 0.0000 0.0000 0.7070; 0.0000 0.0000 0.7668; 0.6667 0.6667 0.8198", "Si": "0.3333 0.3333 0.1919; 0.3333 0.3333 0.3343; 0.6667 0.6667 0.4288; 0.6667 0.6667 0.5712; 0.0000 0.0000 0.6657; 0.0000 0.0000 0.8081", "W": "0.6667 0.6667 0.2631; 0.0000 0.0000 0.5000; 0.3333 0.3333 0.7369"}}, "run_times": ["r²SCAN+rVV10 relaxation in VASP, 3 runs (7 atoms): 162 to 227 s each on 16 vCPUs (AMD EPYC).", "r²SCAN+rVV10 relaxation in VASP (21 atoms): 1,581 s on 32 vCPUs (AMD EPYC).", "r²SCAN+rVV10 single point and bands in VASP (21 atoms): 568 s on 32 vCPUs (AMD EPYC).", "rev-vdW-DF2 relaxation in VASP, 2 runs (7 atoms): 110 to 322 s each on 8 vCPUs (AMD EPYC).", "rev-vdW-DF2 relaxation in VASP (21 atoms): 721 s on 32 vCPUs (AMD EPYC).", "rev-vdW-DF2 single point and bands in VASP (21 atoms): 251 s on 32 vCPUs (AMD EPYC).", "rev-vdW-DF2 single point and bands with spin–orbit coupling in VASP (21 atoms): 2,335 s on 32 vCPUs (AMD EPYC).", "optB86b-vdW relaxation in VASP, 2 runs (7 atoms): 127 to 283 s each on 8 vCPUs (AMD EPYC).", "optB86b-vdW relaxation in VASP (21 atoms): 1,063 s on 32 vCPUs (AMD EPYC).", "optB86b-vdW single point and bands in VASP (21 atoms): 298 s on 32 vCPUs (AMD EPYC).", "LDA relaxation in VASP, 2 runs (7 atoms): 108 to 152 s each on 8 vCPUs (AMD EPYC).", "LDA relaxation in VASP (21 atoms): 446 s on 32 vCPUs (AMD EPYC).", "LDA single point and bands in VASP (21 atoms): 178 s on 32 vCPUs (AMD EPYC).", "r²SCAN+rVV10 single points with spin in VASP (21 atoms): 1,506 s on 32 vCPUs (AMD EPYC).", "r²SCAN+rVV10 single points of the layers, together and alone, in VASP (21 atoms): 512 s on 32 vCPUs (AMD EPYC).", "HSE06-D3(BJ) single point in VASP (21 atoms): 901 s on 32 vCPUs (AMD EPYC)."]}